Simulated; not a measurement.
{"formula": "Hf4FeZn3", "space_group": "P4/mmm", "property": "magnetic moments under pressure", "method": {"name": "r²SCAN, from cells of slightly less and more volume with the shape and atoms relaxed, at 0 K", "program": "dft", "known_error": "In our tests of r²SCAN on three strongly magnetic metals, the net moment's fall with pressure was within 12% of the measured one in two of them, but three times too small in YFe₂, and in 29 crystals whose d ln m/d ln V was 1 or more, another meta-GGA found no magnetic order in half, and typically differed by a factor of two in the rest."}, "notes": ["The values leave out spin–orbit coupling.", "The remaining notes are on the crystal's structure and ground state.", "r²SCAN puts the magnetic metals Cr, Fe and Co too low in energy beside many of their compounds, so one that has been made can seem unstable, most of all where that element is among its competing phases.", "r²SCAN can give a metal moments that are too large, or that the real one lacks, and can choose the wrong order."], "caution": "The crystal's structure or ground state is in some doubt; see the notes after the results.", "structure": {"cell": {"a": 3.247, "c": 13.083}, "sites": [["Hf", "2g", 0, 0, 0.1155], ["Hf", "2g", 0, 0, 0.3725], ["Fe", "1c", 0.5, 0.5, 0], ["Zn", "1d", 0.5, 0.5, 0.5], ["Zn", "2h", 0.5, 0.5, 0.2452]], "relaxed_in": "r²SCAN", "starting_structure": "a calculated one from the Alexandria database"}, "values": {"log_moment_slope_with_log_volume": 2.35, "hydrostatic_bulk_modulus_GPa": 127}, "ground_state": {"method": "r²SCAN", "program": "dft", "energy_above_hull_meV_per_atom": 17, "magnetic_order": "antiferromagnetic", "kind_of_order_is_decided_in_this_method": false}, "notes_on_the_results": {"notes": ["With 2% less and more volume (steps of 0.02 in ln V), and the shape and atoms relaxed, in the same magnetic order, the pressure changes by +2.64 and −2.43 GPa, which is a bulk modulus of 127 GPa. Each 1% of volume changes a by 0.31% and c by 0.37%.", "The integral of the spin density's size, which is 0.35 μB per atom, changes by −4.76% when squeezed and by +4.63% when stretched, so d ln m/d ln V is 2.35.", "The remaining notes are on the crystal's structure and ground state.", "The magnetic order is undecided, since the lowest states are too close to rank with confidence."]}, "run_times": {"this_property": ["r²SCAN relaxation in a fixed cell, 7 runs (16 atoms, 324 k-points, spin-polarised): from 30 s (2 steps) to 50 s (3 steps) on 16 vCPUs (AMD EPYC), summing to 5.0 min."]}}